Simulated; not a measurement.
{"material": "amorphous Al₀.₇Y₀.₃O₁.₅ on 4H-SiC", "family": "amorphous insulators on GaN and silicon carbide", "design": {"channel": "4H-SiC", "host": "Al", "guest": "Y", "share": 0.3, "nitrogen": 0}, "what": "one periodic stack of amorphous Al₀.₇Y₀.₃O₁.₅ and 4H-SiC(0001), with two interfaces", "formula": "Al31Y13C120H24O78Si120", "method": "Quenched from the melt with the learned potential PET-MAD, and partly relaxed in r²SCAN with the channel's inner planes held. The barriers use this stack's line-up, HSE06 edges for the channel, and dielectric-dependent PBE0 edges for the vibrating glass. The channel is two mirrored halves, whose backs are capped with hydrogen and face each other across a gap.", "check_against_measurements": {"summary": "Barriers for holes were compared with 18 photoemission values from three groups, mostly of simple oxides on GaN. A change of insulator within one group's values was 0.63 eV off, against 1.03 eV for predicting no change, but among the metal oxides alone it was hardly better than predicting no change. Barriers for electrons failed the same check (1.6 eV off, no better than no change), and oxynitrides, the interface's own dipole and the other properties are unchecked.", "properties": {"barrier for holes": {"bar": "missed, with an error in a change of 0.63 eV, where 0.5 was allowed and predicting no change gives 1.03", "least_change_taken_as_resolved": "0.65 eV"}}, "failed": {"barrier for electrons": "an error in a change of 1.63 eV, against a bar of 0.50 and 1.60 for predicting no change"}}, "known_limit": "Against 12 measured cases on GaN and SiC, ten of this method's conduction edges were within about 0.8 eV, as often high as low. MgO's was about 3 eV too low, and that of an oxide of Al and Ti 1.5 eV too high. So a change in the barrier for electrons between insulators was no better than predicting none.", "caveats": ["By our own rule, a cell is partly crystallised if its cations' strongest Bragg peak is over half a perfect crystal's. Glassy ones have 0.15 to 0.4 of it, and some lie between.", "The hybrid's gaps of these glasses can miss those of real films by about 2 eV either way. Silica's is 9.9 eV against a measured 8.9 (Afanas'ev and Stesmans, 2000), and MgO's barriers on GaN are 2.3 eV for holes and 0.1 for electrons, against a measured 1.2 and 2.8 (Supardan and colleagues, 2019)."], "against_photoemission": "This very pair wasn't compared. In the check's Al₂O₃ on 4H-SiC, the insulator's conduction edge over the channel's valence edge is 0.82 eV below one group's measured value, and the barrier for holes is 0.71 eV above one group's measured value. This design may miss by another amount.", "quench_ps": 14.1, "partly_crystallised": false, "strongest_bragg_peak_of_the_cations": 0.282, "barriers_ev": {"electrons": 0.827, "holes": 2.615}, "r2scan_gap_at_one_k_point_ev": 3.06, "largest_force_left_ev_angstrom": 0.051, "structure_from_learned_potential": {"lattice_angstrom": [[9.228, 5.328, 0.0], [-9.228, 5.328, 0.0], [0.0, 0.0, 44.892]], "sites_fractional": [["Si", 0.0024, 0.5115, 0.6109], ["Si", 0.1707, 0.8391, 0.6104], ["Si", 0.9987, 0.0027, 0.6106], ["Si", 0.1671, 0.3371, 0.6117], ["Si", 0.3365, 0.6755, 0.6092], ["Si", 0.3353, 0.1697, 0.6108], ["Si", 0.4954, 0.4991, 0.6111], ["Si", 0.662, 0.8397, 0.6108], ["Si", 0.5026, 0.0072, 0.6115], ["Si", 0.666, 0.342, 0.6114], ["Si", 0.8313, 0.679, 0.6106], ["Si", 0.8365, 0.1759, 0.6104], ["C", 0.1688, 0.6726, 0.5959], ["C", 0.336, 0.0052, 0.5966], ["C", 0.1669, 0.1695, 0.5975], ["C", 0.3328, 0.5046, 0.5969], ["C", 0.5011, 0.8417, 0.5962], ["C", 0.4989, 0.3363, 0.5963], ["C", 0.6616, 0.6706, 0.5973], ["C", 0.8324, 0.0038, 0.5968], ["C", 0.6672, 0.1739, 0.5973], ["C", 0.833, 0.5085, 0.5976], ["C", 0.002, 0.8381, 0.5967], ["C", 0.0033, 0.3424, 0.5972], ["Si", 0.1668, 0.6673, 0.5541], ["Si", 0.3341, 0.001, 0.5544], ["Si", 0.1666, 0.167, 0.5548], ["Si", 0.333, 0.5005, 0.5546], ["Si", 0.5005, 0.8351, 0.5541], ["Si", 0.4997, 0.3335, 0.5544], ["Si", 0.6654, 0.6671, 0.5547], ["Si", 0.833, 0.0004, 0.5546], ["Si", 0.6663, 0.1679, 0.5548], ["Si", 0.8331, 0.5013, 0.5548], ["Si", 0.0004, 0.834, 0.5545], ["Si", 0.0009, 0.3353, 0.5548], ["C", 0.1667, 0.5, 0.5405], ["C", 0.3333, 0.8333, 0.5405], ["C", 0.1667, 1.0, 0.5405], ["C", 0.3333, 0.3333, 0.5405], ["C", 0.5, 0.6667, 0.5405], ["C", 0.5, 0.1667, 0.5405], ["C", 0.6667, 0.5, 0.5405], ["C", 0.8333, 0.8333, 0.5405], ["C", 0.6667, 1.0, 0.5405], ["C", 0.8333, 0.3333, 0.5405], ["C", 0.0, 0.6667, 0.5405], ["C", 0.0, 0.1667, 0.5405], ["Si", 0.1667, 0.5, 0.4983], ["Si", 0.3333, 0.8333, 0.4983], ["Si", 0.1667, 1.0, 0.4983], ["Si", 0.3333, 0.3333, 0.4983], ["Si", 0.5, 0.6667, 0.4983], ["Si", 0.5, 0.1667, 0.4983], ["Si", 0.6667, 0.5, 0.4983], ["Si", 0.8333, 0.8333, 0.4983], ["Si", 0.6667, 1.0, 0.4983], ["Si", 0.8333, 0.3333, 0.4983], ["Si", 0.0, 0.6667, 0.4983], ["Si", 0.0, 0.1667, 0.4983], ["C", 0.1667, 0.6667, 0.4842], ["C", 0.3333, 0.0, 0.4842], ["C", 0.1667, 0.1667, 0.4842], ["C", 0.3333, 0.5, 0.4842], ["C", 0.5, 0.8333, 0.4842], ["C", 0.5, 0.3333, 0.4842], ["C", 0.6667, 0.6667, 0.4842], ["C", 0.8333, 0.0, 0.4842], ["C", 0.6667, 0.1667, 0.4842], ["C", 0.8333, 0.5, 0.4842], ["C", 0.0, 0.8333, 0.4842], ["C", 0.0, 0.3333, 0.4842], ["Si", 0.1667, 0.6667, 0.4422], ["Si", 0.3333, 0.0, 0.4422], ["Si", 0.1667, 0.1667, 0.4422], ["Si", 0.3333, 0.5, 0.4422], ["Si", 0.5, 0.8333, 0.4422], ["Si", 0.5, 0.3333, 0.4422], ["Si", 0.6667, 0.6667, 0.4422], ["Si", 0.8333, 0.0, 0.4422], ["Si", 0.6667, 0.1667, 0.4422], ["Si", 0.8333, 0.5, 0.4422], ["Si", 0.0, 0.8333, 0.4422], ["Si", 0.0, 0.3333, 0.4422], ["C", 1.0, 0.5, 0.4283], ["C", 0.1667, 0.8333, 0.4283], ["C", 0.0, 0.0, 0.4283], ["C", 0.1667, 0.3333, 0.4283], ["C", 0.3333, 0.6667, 0.4283], ["C", 0.3333, 0.1667, 0.4283], ["C", 0.5, 0.5, 0.4283], ["C", 0.6667, 0.8333, 0.4283], ["C", 0.5, 1.0, 0.4283], ["C", 0.6667, 0.3333, 0.4283], ["C", 0.8333, 0.6667, 0.4283], ["C", 0.8333, 0.1667, 0.4283], ["Si", 1.0, 0.5, 0.3861], ["Si", 0.1667, 0.8333, 0.3861], ["Si", 0.0, 0.0, 0.3861], ["Si", 0.1667, 0.3333, 0.3861], ["Si", 0.3333, 0.6667, 0.3861], ["Si", 0.3333, 0.1667, 0.3861], ["Si", 0.5, 0.5, 0.3861], ["Si", 0.6667, 0.8333, 0.3861], ["Si", 0.5, 1.0, 0.3861], ["Si", 0.6667, 0.3333, 0.3861], ["Si", 0.8333, 0.6667, 0.3861], ["Si", 0.8333, 0.1667, 0.3861], ["C", 0.1667, 0.6667, 0.372], ["C", 0.3333, 0.0, 0.372], ["C", 0.1667, 0.1667, 0.372], ["C", 0.3333, 0.5, 0.372], ["C", 0.5, 0.8333, 0.372], ["C", 0.5, 0.3333, 0.372], ["C", 0.6667, 0.6667, 0.372], ["C", 0.8333, 0.0, 0.372], ["C", 0.6667, 0.1667, 0.372], ["C", 0.8333, 0.5, 0.372], ["C", 0.0, 0.8333, 0.372], ["C", 0.0, 0.3333, 0.372], ["H", 0.1667, 0.6667, 0.3482], ["H", 0.3333, 0.0, 0.3482], ["H", 0.1667, 0.1667, 0.3482], ["H", 0.3333, 0.5, 0.3482], ["H", 0.5, 0.8333, 0.3482], ["H", 0.5, 0.3333, 0.3482], ["H", 0.6667, 0.6667, 0.3482], ["H", 0.8333, 0.0, 0.3482], ["H", 0.6667, 0.1667, 0.3482], ["H", 0.8333, 0.5, 0.3482], ["H", 0.0, 0.8333, 0.3482], ["H", 0.0, 0.3333, 0.3482], ["Si", 0.0018, 0.4985, 0.0005], ["Si", 0.1659, 0.8292, 0.9981], ["Si", 0.0012, 0.9981, 0.9998], ["Si", 0.1664, 0.3329, 0.0005], ["Si", 0.3349, 0.6645, 0.0019], ["Si", 0.3345, 0.1681, 0.9982], ["Si", 0.4994, 0.495, 0.9989], ["Si", 0.6675, 0.8318, 0.0017], ["Si", 0.5002, 0.9962, 0.9992], ["Si", 0.6645, 0.3302, 0.0001], ["Si", 0.8341, 0.6616, 0.9981], ["Si", 0.8334, 0.1669, 0.0018], ["C", 0.1681, 0.6657, 0.0143], ["C", 0.3333, 0.9986, 0.0121], ["C", 0.167, 0.1654, 0.0134], ["C", 0.3356, 0.4983, 0.0143], ["C", 0.5009, 0.8317, 0.0146], ["C", 0.4998, 0.3316, 0.0141], ["C", 0.6675, 0.6636, 0.0126], ["C", 0.834, 0.9988, 0.0146], ["C", 0.6645, 0.1641, 0.0138], ["C", 0.8334, 0.4972, 0.0136], ["C", 0.9991, 0.8296, 0.0128], ["C", 0.9998, 0.3323, 0.0147], ["Si", 0.1668, 0.6668, 0.0562], ["Si", 0.3331, 0.9999, 0.0552], ["Si", 0.1669, 0.1664, 0.0557], ["Si", 0.334, 0.4995, 0.0563], ["Si", 0.5, 0.8333, 0.0566], ["Si", 0.4996, 0.3329, 0.0559], ["Si", 0.667, 0.6658, 0.0556], ["Si", 0.8337, 0.9998, 0.0565], ["Si", 0.6658, 0.1663, 0.0561], ["Si", 0.8334, 0.4998, 0.0559], ["Si", 0.9998, 0.8324, 0.0554], ["Si", 0.0001, 0.3333, 0.0565], ["C", 0.1667, 0.5, 0.07], ["C", 0.3333, 0.8333, 0.07], ["C", 0.1667, 1.0, 0.07], ["C", 0.3333, 0.3333, 0.07], ["C", 0.5, 0.6667, 0.07], ["C", 0.5, 0.1667, 0.07], ["C", 0.6667, 0.5, 0.07], ["C", 0.8333, 0.8333, 0.07], ["C", 0.6667, 1.0, 0.07], ["C", 0.8333, 0.3333, 0.07], ["C", 0.0, 0.6667, 0.07], ["C", 0.0, 0.1667, 0.07], ["Si", 0.1667, 0.5, 0.1122], ["Si", 0.3333, 0.8333, 0.1122], ["Si", 0.1667, 1.0, 0.1122], ["Si", 0.3333, 0.3333, 0.1122], ["Si", 0.5, 0.6667, 0.1122], ["Si", 0.5, 0.1667, 0.1122], ["Si", 0.6667, 0.5, 0.1122], ["Si", 0.8333, 0.8333, 0.1122], ["Si", 0.6667, 1.0, 0.1122], ["Si", 0.8333, 0.3333, 0.1122], ["Si", 0.0, 0.6667, 0.1122], ["Si", 0.0, 0.1667, 0.1122], ["C", 0.1667, 0.6667, 0.1262], ["C", 0.3333, 0.0, 0.1262], ["C", 0.1667, 0.1667, 0.1262], ["C", 0.3333, 0.5, 0.1262], ["C", 0.5, 0.8333, 0.1262], ["C", 0.5, 0.3333, 0.1262], ["C", 0.6667, 0.6667, 0.1262], ["C", 0.8333, 0.0, 0.1262], ["C", 0.6667, 0.1667, 0.1262], ["C", 0.8333, 0.5, 0.1262], ["C", 0.0, 0.8333, 0.1262], ["C", 0.0, 0.3333, 0.1262], ["Si", 0.1667, 0.6667, 0.1683], ["Si", 0.3333, 0.0, 0.1683], ["Si", 0.1667, 0.1667, 0.1683], ["Si", 0.3333, 0.5, 0.1683], ["Si", 0.5, 0.8333, 0.1683], ["Si", 0.5, 0.3333, 0.1683], ["Si", 0.6667, 0.6667, 0.1683], ["Si", 0.8333, 0.0, 0.1683], ["Si", 0.6667, 0.1667, 0.1683], ["Si", 0.8333, 0.5, 0.1683], ["Si", 0.0, 0.8333, 0.1683], ["Si", 0.0, 0.3333, 0.1683], ["C", 1.0, 0.5, 0.1822], ["C", 0.1667, 0.8333, 0.1822], ["C", 0.0, 0.0, 0.1822], ["C", 0.1667, 0.3333, 0.1822], ["C", 0.3333, 0.6667, 0.1822], ["C", 0.3333, 0.1667, 0.1822], ["C", 0.5, 0.5, 0.1822], ["C", 0.6667, 0.8333, 0.1822], ["C", 0.5, 1.0, 0.1822], ["C", 0.6667, 0.3333, 0.1822], ["C", 0.8333, 0.6667, 0.1822], ["C", 0.8333, 0.1667, 0.1822], ["Si", 1.0, 0.5, 0.2243], ["Si", 0.1667, 0.8333, 0.2243], ["Si", 0.0, 0.0, 0.2243], ["Si", 0.1667, 0.3333, 0.2243], ["Si", 0.3333, 0.6667, 0.2243], ["Si", 0.3333, 0.1667, 0.2243], ["Si", 0.5, 0.5, 0.2243], ["Si", 0.6667, 0.8333, 0.2243], ["Si", 0.5, 1.0, 0.2243], ["Si", 0.6667, 0.3333, 0.2243], ["Si", 0.8333, 0.6667, 0.2243], ["Si", 0.8333, 0.1667, 0.2243], ["C", 0.1667, 0.6667, 0.2384], ["C", 0.3333, 0.0, 0.2384], ["C", 0.1667, 0.1667, 0.2384], ["C", 0.3333, 0.5, 0.2384], ["C", 0.5, 0.8333, 0.2384], ["C", 0.5, 0.3333, 0.2384], ["C", 0.6667, 0.6667, 0.2384], ["C", 0.8333, 0.0, 0.2384], ["C", 0.6667, 0.1667, 0.2384], ["C", 0.8333, 0.5, 0.2384], ["C", 0.0, 0.8333, 0.2384], ["C", 0.0, 0.3333, 0.2384], ["H", 0.1667, 0.6667, 0.2622], ["H", 0.3333, 0.0, 0.2622], ["H", 0.1667, 0.1667, 0.2622], ["H", 0.3333, 0.5, 0.2622], ["H", 0.5, 0.8333, 0.2622], ["H", 0.5, 0.3333, 0.2622], ["H", 0.6667, 0.6667, 0.2622], ["H", 0.8333, 0.0, 0.2622], ["H", 0.6667, 0.1667, 0.2622], ["H", 0.8333, 0.5, 0.2622], ["H", 0.0, 0.8333, 0.2622], ["H", 0.0, 0.3333, 0.2622], ["Al", 0.1854, 0.5073, 0.9443], ["Y", 0.2923, 0.6545, 0.883], ["O", 0.4726, 0.8989, 0.8528], ["O", 0.3284, 0.8377, 0.6901], ["Al", 0.3102, 0.0764, 0.8402], ["Al", 0.5463, 0.9872, 0.7459], ["O", 0.5348, 0.9194, 0.7857], ["O", 0.8059, 0.3616, 0.7034], ["O", 0.085, 0.2579, 0.7804], ["Al", 0.5884, 0.6035, 0.7095], ["O", 0.145, 0.6099, 0.9185], ["Al", 0.6819, 0.4824, 0.9403], ["O", 0.935, 0.0883, 0.8567], ["O", 0.2543, 0.2059, 0.9095], ["O", 0.4912, 0.0891, 0.9093], ["O", 0.8059, 0.7976, 0.761], ["O", 0.4942, 0.1942, 0.8501], ["O", 0.3458, 0.6672, 0.9643], ["Al", 0.488, 0.3257, 0.6721], ["O", 0.8295, 0.1575, 0.965], ["Al", 0.0644, 0.8023, 0.8728], ["O", 0.8524, 0.02, 0.6921], ["O", 0.7978, 0.0293, 0.9146], ["O", 0.6162, 0.1749, 0.75], ["O", 0.9092, 0.3157, 0.7542], ["O", 0.6591, 0.359, 0.6479], ["O", 0.8203, 0.4726, 0.9174], ["O", 0.1793, 0.3334, 0.648], ["O", 0.9847, 0.9909, 0.6473], ["Al", 0.8373, 0.0045, 0.9499], ["O", 0.1946, 0.5334, 0.6858], ["O", 0.709, 0.1368, 0.8739], ["O", 0.0115, 0.5485, 0.647], ["O", 0.3393, 0.3432, 0.6947], ["O", 0.1059, 0.672, 0.8584], ["Al", 0.4992, 0.8203, 0.9466], ["O", 0.6608, 0.3284, 0.9633], ["O", 0.3391, 0.6602, 0.8145], ["O", 0.2388, 0.9643, 0.8713], ["O", 0.0044, 0.3678, 0.8614], ["Y", 0.7159, 0.2112, 0.927], ["O", 0.9259, 0.8162, 0.8551], ["Y", 0.6618, 0.5952, 0.7807], ["Al", 0.923, 0.9458, 0.8329], ["O", 0.0838, 0.2839, 0.7192], ["O", 0.7039, 0.4453, 0.7584], ["Al", 0.1999, 0.855, 0.7193], ["O", 0.6214, 0.4595, 0.7003], ["O", 0.2091, 0.9994, 0.6976], ["Y", 0.8418, 0.5544, 0.6773], ["O", 0.1557, 0.8176, 0.962], ["Y", 0.7099, 0.1421, 0.6822], ["Al", 0.9907, 0.9167, 0.7654], ["Al", 0.4091, 0.5413, 0.8266], ["O", 0.5026, 0.007, 0.6491], ["O", 0.7827, 0.1563, 0.8137], ["Al", 0.5169, 0.068, 0.8718], ["O", 0.2971, 0.1707, 0.7728], ["O", 0.473, 0.4719, 0.6475], ["O", 0.9845, 0.9962, 0.9634], ["O", 0.8277, 0.6373, 0.9612], ["Al", 0.319, 0.4801, 0.6714], ["O", 0.1727, 0.355, 0.9648], ["O", 0.739, 0.8818, 0.8222], ["Al", 0.2864, 0.9996, 0.7717], ["O", 0.5484, 0.4308, 0.9108], ["O", 0.2257, 0.5389, 0.7539], ["Y", 0.1095, 0.1398, 0.6864], ["Y", 0.7892, 0.336, 0.7871], ["O", 0.5786, 0.5522, 0.829], ["O", 0.3152, 0.9611, 0.8097], ["O", 0.0325, 0.4876, 0.8051], ["O", 0.2347, 0.1891, 0.837], ["O", 0.7611, 0.7594, 0.7021], ["Al", 0.4769, 0.804, 0.679], ["Al", 0.1929, 0.204, 0.7994], ["O", 0.8425, 0.1885, 0.6458], ["Y", 0.0481, 0.4752, 0.7221], ["Al", 0.8011, 0.9157, 0.727], ["Al", 0.4045, 0.8516, 0.815], ["O", 0.3361, 0.1801, 0.962], ["O", 0.0603, 0.6822, 0.7021], ["Al", 0.3479, 0.0123, 0.6716], ["O", 0.1922, 0.8438, 0.6467], ["O", 0.3478, 0.1642, 0.6482], ["Al", 0.0014, 0.6373, 0.9344], ["O", 0.5886, 0.9252, 0.711], ["O", 0.8236, 0.7075, 0.647], ["Y", 0.253, 0.0087, 0.9255], ["O", 0.1143, 0.8635, 0.7563], ["O", 0.6681, 0.8463, 0.9639], ["O", 0.8024, 0.4447, 0.8369], ["O", 0.6539, 0.8455, 0.6485], ["Al", 0.7182, 0.9894, 0.7951], ["O", 0.2802, 0.4644, 0.9163], ["O", 0.3284, 0.492, 0.8606], ["Al", 0.3719, 0.3665, 0.9314], ["Al", 0.8596, 0.2028, 0.8494], ["Y", 0.1635, 0.2794, 0.8765], ["Al", 0.6428, 0.3195, 0.7252], ["Al", 0.1875, 0.4929, 0.7907], ["O", 0.7729, 0.0257, 0.7566], ["Al", 0.1804, 0.6803, 0.6685], ["O", 0.3155, 0.4193, 0.7981], ["O", 0.5015, 0.7946, 0.9083], ["O", 0.5099, 0.1854, 0.694], ["Y", 0.2967, 0.3788, 0.7439], ["Y", 0.687, 0.909, 0.8765], ["O", 0.9976, 0.0344, 0.7377], ["Al", 0.8145, 0.8666, 0.6669], ["O", 0.0186, 0.5053, 0.964], ["O", 0.4697, 0.64, 0.6899], ["O", 0.5077, 0.9786, 0.9625], ["O", 0.5194, 0.5653, 0.7457], ["Al", 0.9641, 0.1862, 0.7499], ["O", 0.0352, 0.0011, 0.8011], ["O", 0.3587, 0.9319, 0.7451], ["O", 0.3451, 0.6912, 0.6459], ["Al", 0.9892, 0.5071, 0.8417], ["O", 0.5056, 0.4843, 0.9621], ["O", 0.0408, 0.7915, 0.9112], ["Y", 0.6259, 0.4301, 0.8634]]}, "structure_after_r2scan": {"lattice_angstrom": [[9.228, 5.328, 0.0], [-9.228, 5.328, 0.0], [0.0, 0.0, 44.892]], "sites_fractional": [["Si", 0.0018, 0.5084, 0.6107], ["Si", 0.17, 0.8362, 0.6101], ["Si", 0.9975, 0.9999, 0.6104], ["Si", 0.1662, 0.334, 0.6115], ["Si", 0.3355, 0.672, 0.6091], ["Si", 0.3341, 0.1668, 0.6105], ["Si", 0.4948, 0.4962, 0.6109], ["Si", 0.6611, 0.8367, 0.6107], ["Si", 0.5015, 0.0045, 0.6112], ["Si", 0.6649, 0.339, 0.6111], ["Si", 0.831, 0.676, 0.6105], ["Si", 0.8353, 0.1731, 0.6106], ["C", 0.1683, 0.6699, 0.5957], ["C", 0.3349, 0.0028, 0.5964], ["C", 0.1659, 0.1669, 0.5975], ["C", 0.3322, 0.502, 0.5968], ["C", 0.5, 0.8387, 0.5962], ["C", 0.4981, 0.3337, 0.5961], ["C", 0.6612, 0.6681, 0.5972], ["C", 0.8314, 0.0017, 0.5968], ["C", 0.6666, 0.1715, 0.5972], ["C", 0.8325, 0.5059, 0.5976], ["C", 0.0015, 0.8359, 0.5966], ["C", 0.0022, 0.3395, 0.5972], ["Si", 0.1668, 0.6669, 0.5541], ["Si", 0.3339, 0.0006, 0.5544], ["Si", 0.1665, 0.1664, 0.5548], ["Si", 0.3329, 0.5, 0.5546], ["Si", 0.5004, 0.8346, 0.5542], ["Si", 0.4995, 0.3331, 0.5544], ["Si", 0.6652, 0.6666, 0.5547], ["Si", 0.8327, 1.0, 0.5547], ["Si", 0.6662, 0.1674, 0.5548], ["Si", 0.8331, 0.501, 0.5549], ["Si", 0.0004, 0.8336, 0.5545], ["Si", 0.0008, 0.3348, 0.5549], ["C", 0.1667, 0.5, 0.5405], ["C", 0.3333, 0.8333, 0.5405], ["C", 0.1667, 1.0, 0.5405], ["C", 0.3333, 0.3333, 0.5405], ["C", 0.5, 0.6667, 0.5405], ["C", 0.5, 0.1667, 0.5405], ["C", 0.6667, 0.5, 0.5405], ["C", 0.8333, 0.8333, 0.5405], ["C", 0.6667, 1.0, 0.5405], ["C", 0.8333, 0.3333, 0.5405], ["C", 0.0, 0.6667, 0.5405], ["C", 0.0, 0.1667, 0.5405], ["Si", 0.1667, 0.5, 0.4983], ["Si", 0.3333, 0.8333, 0.4983], ["Si", 0.1667, 1.0, 0.4983], ["Si", 0.3333, 0.3333, 0.4983], ["Si", 0.5, 0.6667, 0.4983], ["Si", 0.5, 0.1667, 0.4983], ["Si", 0.6667, 0.5, 0.4983], ["Si", 0.8333, 0.8333, 0.4983], ["Si", 0.6667, 1.0, 0.4983], ["Si", 0.8333, 0.3333, 0.4983], ["Si", 0.0, 0.6667, 0.4983], ["Si", 0.0, 0.1667, 0.4983], ["C", 0.1667, 0.6667, 0.4842], ["C", 0.3333, 0.0, 0.4842], ["C", 0.1667, 0.1667, 0.4842], ["C", 0.3333, 0.5, 0.4842], ["C", 0.5, 0.8333, 0.4842], ["C", 0.5, 0.3333, 0.4842], ["C", 0.6667, 0.6667, 0.4842], ["C", 0.8333, 0.0, 0.4842], ["C", 0.6667, 0.1667, 0.4842], ["C", 0.8333, 0.5, 0.4842], ["C", 0.0, 0.8333, 0.4842], ["C", 0.0, 0.3333, 0.4842], ["Si", 0.1667, 0.6667, 0.4422], ["Si", 0.3333, 0.0, 0.4422], ["Si", 0.1667, 0.1667, 0.4422], ["Si", 0.3333, 0.5, 0.4422], ["Si", 0.5, 0.8333, 0.4422], ["Si", 0.5, 0.3333, 0.4422], ["Si", 0.6667, 0.6667, 0.4422], ["Si", 0.8333, 0.0, 0.4422], ["Si", 0.6667, 0.1667, 0.4422], ["Si", 0.8333, 0.5, 0.4422], ["Si", 0.0, 0.8333, 0.4422], ["Si", 0.0, 0.3333, 0.4422], ["C", 1.0, 0.5, 0.4283], ["C", 0.1667, 0.8333, 0.4283], ["C", 0.0, 0.0, 0.4283], ["C", 0.1667, 0.3333, 0.4283], ["C", 0.3333, 0.6667, 0.4283], ["C", 0.3333, 0.1667, 0.4283], ["C", 0.5, 0.5, 0.4283], ["C", 0.6667, 0.8333, 0.4283], ["C", 0.5, 1.0, 0.4283], ["C", 0.6667, 0.3333, 0.4283], ["C", 0.8333, 0.6667, 0.4283], ["C", 0.8333, 0.1667, 0.4283], ["Si", 1.0, 0.5, 0.3861], ["Si", 0.1667, 0.8333, 0.3861], ["Si", 0.0, 0.0, 0.3861], ["Si", 0.1667, 0.3333, 0.3861], ["Si", 0.3333, 0.6667, 0.3861], ["Si", 0.3333, 0.1667, 0.3861], ["Si", 0.5, 0.5, 0.3861], ["Si", 0.6667, 0.8333, 0.3861], ["Si", 0.5, 1.0, 0.3861], ["Si", 0.6667, 0.3333, 0.3861], ["Si", 0.8333, 0.6667, 0.3861], ["Si", 0.8333, 0.1667, 0.3861], ["C", 0.1667, 0.6667, 0.372], ["C", 0.3333, 0.0, 0.372], ["C", 0.1667, 0.1667, 0.372], ["C", 0.3333, 0.5, 0.372], ["C", 0.5, 0.8333, 0.372], ["C", 0.5, 0.3333, 0.372], ["C", 0.6667, 0.6667, 0.372], ["C", 0.8333, 0.0, 0.372], ["C", 0.6667, 0.1667, 0.372], ["C", 0.8333, 0.5, 0.372], ["C", 0.0, 0.8333, 0.372], ["C", 0.0, 0.3333, 0.372], ["H", 0.1667, 0.6667, 0.3482], ["H", 0.3333, 0.0, 0.3482], ["H", 0.1667, 0.1667, 0.3482], ["H", 0.3333, 0.5, 0.3482], ["H", 0.5, 0.8333, 0.3482], ["H", 0.5, 0.3333, 0.3482], ["H", 0.6667, 0.6667, 0.3482], ["H", 0.8333, 0.0, 0.3482], ["H", 0.6667, 0.1667, 0.3482], ["H", 0.8333, 0.5, 0.3482], ["H", 0.0, 0.8333, 0.3482], ["H", 0.0, 0.3333, 0.3482], ["Si", 0.0014, 0.4978, 0.0004], ["Si", 0.1682, 0.8307, 0.9982], ["Si", 0.0005, 0.996, 0.9996], ["Si", 0.1653, 0.3307, 0.0007], ["Si", 0.3333, 0.6621, 0.0017], ["Si", 0.3344, 0.168, 0.9979], ["Si", 0.4996, 0.4936, 0.9989], ["Si", 0.6665, 0.8292, 0.0017], ["Si", 0.5008, 0.995, 0.9992], ["Si", 0.664, 0.3276, 0.0004], ["Si", 0.8329, 0.6588, 0.9977], ["Si", 0.8336, 0.1657, 0.0016], ["C", 0.1679, 0.665, 0.0141], ["C", 0.3352, 0.9997, 0.0121], ["C", 0.1663, 0.1635, 0.0133], ["C", 0.3351, 0.4967, 0.0142], ["C", 0.4998, 0.8296, 0.0144], ["C", 0.4997, 0.3304, 0.0141], ["C", 0.6673, 0.6623, 0.0126], ["C", 0.8334, 0.9971, 0.0144], ["C", 0.6651, 0.1624, 0.0139], ["C", 0.833, 0.4955, 0.0136], ["C", 0.999, 0.828, 0.0125], ["C", 0.9994, 0.3313, 0.0146], ["Si", 0.1667, 0.6666, 0.056], ["Si", 0.3338, 0.0004, 0.0551], ["Si", 0.1668, 0.1659, 0.0556], ["Si", 0.334, 0.4992, 0.0561], ["Si", 0.4996, 0.8328, 0.0564], ["Si", 0.4995, 0.3326, 0.0559], ["Si", 0.6669, 0.6654, 0.0556], ["Si", 0.8336, 0.9995, 0.0563], ["Si", 0.6658, 0.1659, 0.0561], ["Si", 0.8334, 0.4995, 0.0558], ["Si", 0.9995, 0.8319, 0.0552], ["Si", 0.9998, 0.3331, 0.0563], ["C", 0.1667, 0.5, 0.07], ["C", 0.3333, 0.8333, 0.07], ["C", 0.1667, 1.0, 0.07], ["C", 0.3333, 0.3333, 0.07], ["C", 0.5, 0.6667, 0.07], ["C", 0.5, 0.1667, 0.07], ["C", 0.6667, 0.5, 0.07], ["C", 0.8333, 0.8333, 0.07], ["C", 0.6667, 1.0, 0.07], ["C", 0.8333, 0.3333, 0.07], ["C", 0.0, 0.6667, 0.07], ["C", 0.0, 0.1667, 0.07], ["Si", 0.1667, 0.5, 0.1122], ["Si", 0.3333, 0.8333, 0.1122], ["Si", 0.1667, 1.0, 0.1122], ["Si", 0.3333, 0.3333, 0.1122], ["Si", 0.5, 0.6667, 0.1122], ["Si", 0.5, 0.1667, 0.1122], ["Si", 0.6667, 0.5, 0.1122], ["Si", 0.8333, 0.8333, 0.1122], ["Si", 0.6667, 1.0, 0.1122], ["Si", 0.8333, 0.3333, 0.1122], ["Si", 0.0, 0.6667, 0.1122], ["Si", 0.0, 0.1667, 0.1122], ["C", 0.1667, 0.6667, 0.1262], ["C", 0.3333, 0.0, 0.1262], ["C", 0.1667, 0.1667, 0.1262], ["C", 0.3333, 0.5, 0.1262], ["C", 0.5, 0.8333, 0.1262], ["C", 0.5, 0.3333, 0.1262], ["C", 0.6667, 0.6667, 0.1262], ["C", 0.8333, 0.0, 0.1262], ["C", 0.6667, 0.1667, 0.1262], ["C", 0.8333, 0.5, 0.1262], ["C", 0.0, 0.8333, 0.1262], ["C", 0.0, 0.3333, 0.1262], ["Si", 0.1667, 0.6667, 0.1683], ["Si", 0.3333, 0.0, 0.1683], ["Si", 0.1667, 0.1667, 0.1683], ["Si", 0.3333, 0.5, 0.1683], ["Si", 0.5, 0.8333, 0.1683], ["Si", 0.5, 0.3333, 0.1683], ["Si", 0.6667, 0.6667, 0.1683], ["Si", 0.8333, 0.0, 0.1683], ["Si", 0.6667, 0.1667, 0.1683], ["Si", 0.8333, 0.5, 0.1683], ["Si", 0.0, 0.8333, 0.1683], ["Si", 0.0, 0.3333, 0.1683], ["C", 1.0, 0.5, 0.1822], ["C", 0.1667, 0.8333, 0.1822], ["C", 0.0, 0.0, 0.1822], ["C", 0.1667, 0.3333, 0.1822], ["C", 0.3333, 0.6667, 0.1822], ["C", 0.3333, 0.1667, 0.1822], ["C", 0.5, 0.5, 0.1822], ["C", 0.6667, 0.8333, 0.1822], ["C", 0.5, 1.0, 0.1822], ["C", 0.6667, 0.3333, 0.1822], ["C", 0.8333, 0.6667, 0.1822], ["C", 0.8333, 0.1667, 0.1822], ["Si", 1.0, 0.5, 0.2243], ["Si", 0.1667, 0.8333, 0.2243], ["Si", 0.0, 0.0, 0.2243], ["Si", 0.1667, 0.3333, 0.2243], ["Si", 0.3333, 0.6667, 0.2243], ["Si", 0.3333, 0.1667, 0.2243], ["Si", 0.5, 0.5, 0.2243], ["Si", 0.6667, 0.8333, 0.2243], ["Si", 0.5, 1.0, 0.2243], ["Si", 0.6667, 0.3333, 0.2243], ["Si", 0.8333, 0.6667, 0.2243], ["Si", 0.8333, 0.1667, 0.2243], ["C", 0.1667, 0.6667, 0.2384], ["C", 0.3333, 0.0, 0.2384], ["C", 0.1667, 0.1667, 0.2384], ["C", 0.3333, 0.5, 0.2384], ["C", 0.5, 0.8333, 0.2384], ["C", 0.5, 0.3333, 0.2384], ["C", 0.6667, 0.6667, 0.2384], ["C", 0.8333, 0.0, 0.2384], ["C", 0.6667, 0.1667, 0.2384], ["C", 0.8333, 0.5, 0.2384], ["C", 0.0, 0.8333, 0.2384], ["C", 0.0, 0.3333, 0.2384], ["H", 0.1667, 0.6667, 0.2622], ["H", 0.3333, 0.0, 0.2622], ["H", 0.1667, 0.1667, 0.2622], ["H", 0.3333, 0.5, 0.2622], ["H", 0.5, 0.8333, 0.2622], ["H", 0.5, 0.3333, 0.2622], ["H", 0.6667, 0.6667, 0.2622], ["H", 0.8333, 0.0, 0.2622], ["H", 0.6667, 0.1667, 0.2622], ["H", 0.8333, 0.5, 0.2622], ["H", 0.0, 0.8333, 0.2622], ["H", 0.0, 0.3333, 0.2622], ["Al", 0.1862, 0.4999, 0.9442], ["Y", 0.2868, 0.6348, 0.8821], ["O", 0.467, 0.8826, 0.8526], ["O", 0.3268, 0.8303, 0.6897], ["Al", 0.2996, 0.0563, 0.8401], ["Al", 0.5421, 0.9742, 0.7458], ["O", 0.5279, 0.9026, 0.7852], ["O", 0.804, 0.3532, 0.7031], ["O", 0.0748, 0.2435, 0.7818], ["Al", 0.588, 0.5955, 0.7098], ["O", 0.1363, 0.5896, 0.9171], ["Al", 0.6728, 0.4714, 0.9409], ["O", 0.921, 0.0663, 0.8568], ["O", 0.2432, 0.1885, 0.9095], ["O", 0.4786, 0.0702, 0.9092], ["O", 0.8028, 0.7827, 0.7597], ["O", 0.4834, 0.1753, 0.8498], ["O", 0.3432, 0.6627, 0.964], ["Al", 0.4876, 0.32, 0.6716], ["O", 0.8288, 0.1541, 0.9648], ["Al", 0.0596, 0.7834, 0.8726], ["O", 0.8511, 0.0111, 0.6923], ["O", 0.7883, 0.0183, 0.9151], ["O", 0.6119, 0.1621, 0.7492], ["O", 0.905, 0.3034, 0.754], ["O", 0.6571, 0.3554, 0.6476], ["O", 0.8101, 0.4581, 0.9172], ["O", 0.1784, 0.3289, 0.6478], ["O", 0.982, 0.9858, 0.647], ["Al", 0.8346, 0.9999, 0.9503], ["O", 0.194, 0.5259, 0.6861], ["O", 0.6978, 0.121, 0.874], ["O", 0.0116, 0.5435, 0.6468], ["O", 0.338, 0.3355, 0.6944], ["O", 0.0989, 0.6521, 0.8582], ["Al", 0.4974, 0.8148, 0.9466], ["O", 0.6566, 0.32, 0.9637], ["O", 0.3354, 0.6437, 0.8157], ["O", 0.2349, 0.9444, 0.8713], ["O", 0.995, 0.3482, 0.8609], ["Y", 0.6985, 0.1916, 0.928], ["O", 0.925, 0.7995, 0.854], ["Y", 0.6603, 0.5843, 0.7813], ["Al", 0.9148, 0.9271, 0.8327], ["O", 0.0817, 0.2726, 0.7195], ["O", 0.6992, 0.432, 0.7584], ["Al", 0.1984, 0.8463, 0.7187], ["O", 0.6198, 0.4517, 0.7001], ["O", 0.2064, 0.9906, 0.697], ["Y", 0.8405, 0.5464, 0.6772], ["O", 0.1695, 0.828, 0.9624], ["Y", 0.7069, 0.1321, 0.6823], ["Al", 0.9867, 0.9023, 0.765], ["Al", 0.4018, 0.5232, 0.8265], ["O", 0.5005, 0.0035, 0.6487], ["O", 0.7734, 0.1374, 0.8137], ["Al", 0.505, 0.049, 0.8717], ["O", 0.2892, 0.1536, 0.7726], ["O", 0.4712, 0.4665, 0.6473], ["O", 0.9829, 0.9927, 0.9632], ["O", 0.8211, 0.6282, 0.961], ["Al", 0.3185, 0.4734, 0.6712], ["O", 0.1692, 0.3485, 0.9649], ["O", 0.7318, 0.8602, 0.821], ["Al", 0.2813, 0.9837, 0.7716], ["O", 0.5391, 0.41, 0.9113], ["O", 0.2207, 0.5198, 0.7546], ["Y", 0.1086, 0.1332, 0.6859], ["Y", 0.7799, 0.318, 0.7871], ["O", 0.571, 0.5329, 0.8289], ["O", 0.3082, 0.9427, 0.8095], ["O", 0.0225, 0.4678, 0.8051], ["O", 0.2211, 0.166, 0.8371], ["O", 0.7593, 0.7509, 0.7016], ["Al", 0.4742, 0.7943, 0.6793], ["Al", 0.1849, 0.1859, 0.7995], ["O", 0.8406, 0.184, 0.646], ["Y", 0.0467, 0.4647, 0.7224], ["Al", 0.8015, 0.9054, 0.7269], ["Al", 0.3982, 0.8329, 0.8149], ["O", 0.3349, 0.1824, 0.9615], ["O", 0.059, 0.6732, 0.7019], ["Al", 0.3457, 0.0051, 0.6709], ["O", 0.1928, 0.8388, 0.6464], ["O", 0.3465, 0.1595, 0.6479], ["Al", 0.9865, 0.6092, 0.9319], ["O", 0.5844, 0.9151, 0.7107], ["O", 0.8234, 0.7016, 0.647], ["Y", 0.2442, 0.994, 0.9256], ["O", 0.1102, 0.8498, 0.7555], ["O", 0.6659, 0.8411, 0.9639], ["O", 0.7924, 0.4258, 0.8368], ["O", 0.6527, 0.8408, 0.6484], ["Al", 0.7113, 0.9716, 0.7948], ["O", 0.2785, 0.4515, 0.9165], ["O", 0.3203, 0.4691, 0.8604], ["Al", 0.3628, 0.3466, 0.9326], ["Al", 0.8485, 0.1838, 0.8495], ["Y", 0.154, 0.2609, 0.8766], ["Al", 0.6401, 0.3089, 0.7248], ["Al", 0.168, 0.4568, 0.7904], ["O", 0.7683, 0.0119, 0.7565], ["Al", 0.1787, 0.6724, 0.6684], ["O", 0.3079, 0.3988, 0.7983], ["O", 0.4939, 0.7827, 0.9084], ["O", 0.5074, 0.1786, 0.6935], ["Y", 0.2964, 0.3667, 0.7438], ["Y", 0.679, 0.8951, 0.8772], ["O", 0.9952, 0.0237, 0.738], ["Al", 0.8128, 0.8593, 0.6666], ["O", 0.0177, 0.5035, 0.9638], ["O", 0.469, 0.6316, 0.6901], ["O", 0.5126, 0.9777, 0.9623], ["O", 0.5182, 0.5529, 0.7459], ["Al", 0.9595, 0.1736, 0.75], ["O", 0.0264, 0.9845, 0.8006], ["O", 0.355, 0.9197, 0.7447], ["O", 0.343, 0.6834, 0.646], ["Al", 0.9795, 0.4879, 0.8417], ["O", 0.5056, 0.4803, 0.9621], ["O", 0.0325, 0.7709, 0.911], ["Y", 0.6152, 0.41, 0.8635]]}, "definitions": "The barrier for holes is the channel's valence edge less the insulator's, and that for electrons is the insulator's conduction edge less the channel's. By our own rule, the glass's valence edge passes over one filled level for every 20 anions, which in oxides usually puts it 0.2 to 0.7 eV under the highest, and with nitrogen can put it further. Its conduction edge passes over up to as many empty levels that are spread over fewer than ten atoms.", "run_times": ["r²SCAN and HSE06 on the channel's crystal (8 atoms): 8 s on 16 vCPUs (Intel Xeon).", "melt, quench and vibrations of the glass with PET-MAD, 6 runs (115 atoms): 1,015 to 2,264 s each on 4 vCPUs (AMD EPYC, Intel Xeon).", "r²SCAN relaxation of the glass in the DFT code, 6 runs (115 atoms): 102 to 998 s each on 16 vCPUs (AMD EPYC, Intel Xeon).", "levels of the glass in the DFT code, once with HSE06 and twice with dielectric-dependent PBE0, 6 runs (115 atoms): 194 to 282 s each on 16 vCPUs (AMD EPYC, Intel Xeon).", "melt and quench of the insulator on the channel with PET-MAD, 10 runs (290 atoms): 808 to 1,648 s each on 16 vCPUs (AMD EPYC, Intel Xeon).", "r²SCAN relaxation of the stack in the DFT code, 10 runs (386 atoms): 159 to 420 s each on 16 vCPUs (AMD EPYC, Intel Xeon)."]}